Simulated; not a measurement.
{"formula": "Lu2NBr3", "space_group": "C2/m", "property": "band gap", "method": {"name": "HSE06, without phonons or spin–orbit coupling, but for the values that name the coupling", "program": "dft", "known_error": "In our tests on 150 semiconductors to which it gave 1 to 4 eV, HSE06 missed the measured gap by 0.3 eV on average, and was up to about 1 eV too narrow in ionic ones."}, "notes": ["HSE06's band edges were sought on its k-mesh, at points where the ground state's bands lie at or near their edges, and where its own levels pointed to a narrower gap. So a place that symmetry doesn't fix is usually taken from those bands, and is only rough.", "Coordinates of k are in the reciprocal axes of the conventional cell."], "structure": {"cell": {"a": 16.937, "b": 3.746, "c": 10.963, "beta": 122.76}, "sites": [["Lu", "4i", 0.0779, 0, 0.4576], ["Lu", "4i", 0.366, 0, 0.2148], ["N", "4i", 0.0746, 0, 0.6544], ["Br", "4i", 0.1649, 0, 0.015], ["Br", "4i", 0.2781, 0, 0.3838], ["Br", "4i", 0.454, 0, 0.7577]], "relaxed_in": "r²SCAN+rVV10", "starting_structure": "a calculated one from the Alexandria database"}, "values": {"band_gap_eV": 2.89, "gap_type": "indirect", "valence_top_at": "zone-boundary point k = (0.5, 0.5, 0)", "conduction_bottom_at": "zone-boundary point k = (1, 0, 0)", "least_direct_gap_eV": 3.3, "least_direct_gap_at": "near k = (0.81, 0, −0.15)", "band_gap_with_spin_orbit_eV": 2.87}, "ground_state": {"method": "r²SCAN+rVV10", "program": "dft", "energy_above_hull_meV_per_atom": 46, "band_gap_eV": 2.11, "magnetic_order": "none"}, "notes_on_the_results": {"notes": ["The gap with spin–orbit coupling is HSE06's, less the 0.02 eV that the coupling takes from the gap in r²SCAN on this structure."]}, "run_times": {"this_property": ["HSE06 single point with band energies (12 atoms, 36 k-points, bands at 5 k-points): 41 s on 16 vCPUs (Intel Xeon).", "r²SCAN single point, 2 runs (12 atoms): 9 s (36 k-points) and 21 s (144 k-points) on 4 vCPUs (Intel Xeon).", "r²SCAN single point with band energies (12 atoms, 36 k-points, bands at 61 k-points): 9 s on 16 vCPUs (Intel Xeon).", "r²SCAN single point with band energies, 2 runs (12 atoms, 36 k-points): 11 s (bands at 11 k-points) and 16 s (bands at 32 k-points) on 4 vCPUs (Intel Xeon).", "r²SCAN+SOC single point with band energies (12 atoms, 36 k-points, with a search for the band edges over many further k-points): 26 s on 16 vCPUs (Intel Xeon).", "Together these used 24 vCPU-minutes.", "Of these, the runs added for a study of the band edges with spin–orbit coupling (methods run: r²SCAN, r²SCAN+SOC) used 13 vCPU-minutes.", "A calculation may also rest on runs that weren't added for it."]}}